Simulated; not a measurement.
{"formula": "InNbB2O6", "space_group": "Pmn2_1", "property": "phonon spectrum", "method": {"name": "harmonic phonons by finite displacements in r²SCAN", "program": "Our DFT code for the forces and phonopy 4.13 for the dynamical matrices, with our own scripts for the force constants, their interpolation and the sums", "known_error": "In our tests of r²SCAN, 11 of 136 crystals with a measured structure had an imaginary mode, and in 7 crystals whose lowest mode was at 20i to 73i cm⁻¹, VASP's lay within 9 cm⁻¹ of it. Those tests had phonopy's usual interpolation, and not this one, which hasn't been tested against measurement. It's least sure for the softest sound waves, which it can make too stiff or too soft, above all in layers, chains or molecules."}, "notes": ["The force constants are from frozen waves at 8 distinct wavevectors, on a superlattice that is at least 7 Å across.", "The LO–TO splitting is from Born charges and ε∞ found by perturbation theory in our DFT code with r²SCAN.", "The optical frequencies at Γ are without the shift of the longitudinal modes.", "The zone's boundary is listed only where a wave doubles the cell.", "A negative frequency is an imaginary one.", "Wavevectors q are in the reciprocal axes of the conventional cell.", "The remaining notes are on the crystal's structure and ground state.", "The gap in r²SCAN is typically 20 to 30% too narrow, by our tests."], "caution": "Some of these results are doubtful; see the notes after them.", "structure": {"cell": {"a": 7.544, "b": 3.966, "c": 9.432}, "sites": [["In", "2a", 0, 0.1335, 0], ["Nb", "2a", 0, 0.6795, 0.3902], ["B", "4b", 0.1652, 0.471, 0.6785], ["O", "2a", 0, 0.1303, 0.3936], ["O", "2a", 0, 0.4117, 0.7413], ["O", "4b", 0.1799, 0.6187, 0.5497], ["O", "4b", 0.1912, 0.6289, 0.2532]], "relaxed_in": "r²SCAN", "starting_structure": "a calculated one from the Open Quantum Materials Database"}, "values": {"has_imaginary_modes": true, "most_imaginary_frequency_cm-1": -36, "most_imaginary_at": "q = (1/2, 1/2, 1/2)", "highest_frequency_cm-1": 1521, "optical_frequencies_at_gamma_cm-1": [-28, 29, 44, 46, 50, 55, 57, 102, 109, 116, 157, 166, 168, 188, 189, 200, 200, 228, 240, 245, 248, 272, 281, 281, 291, 307, 315, 316, 332, 342, 372, 519, 534, 550, 566, 622, 636, 654, 654, 673, 679, 693, 698, 728, 728, 921, 929, 1069, 1080, 1199, 1200, 1306, 1312, 1323, 1330, 1349, 1509], "highest_longitudinal_frequency_at_gamma_cm-1": 1521, "frequencies_at_zone_boundary_cm-1": {"q = (1/2, 1/2, 1/2)": [-36, -36, 34, 34, 44, 44, 56, 56, 75, 75, 102, 102, 142, 142, 162, 162, 187, 187, 206, 206, 247, 247, 281, 281, 283, 283, 318, 318, 331, 331, 339, 339, 364, 364, 510, 510, 560, 560, 630, 630, 673, 673, 701, 701, 719, 719, 907, 907, 916, 916, 1082, 1082, 1212, 1212, 1308, 1308, 1323, 1323, 1378, 1378], "q = (0, 1/2, 0)": [-34, -28, -28, 26, 27, 40, 44, 52, 64, 76, 77, 78, 99, 108, 134, 154, 182, 189, 221, 222, 239, 253, 272, 286, 291, 302, 308, 325, 333, 335, 336, 349, 352, 373, 514, 532, 549, 549, 623, 634, 671, 671, 700, 703, 718, 723, 904, 905, 911, 955, 1067, 1076, 1193, 1196, 1301, 1306, 1313, 1324, 1339, 1437], "q = (0, 1/2, 1/2)": [-18, -18, 34, 34, 38, 38, 48, 48, 60, 60, 95, 95, 118, 118, 151, 151, 171, 171, 220, 220, 229, 229, 290, 290, 295, 295, 306, 306, 341, 341, 344, 344, 366, 366, 533, 533, 540, 540, 629, 629, 671, 671, 702, 702, 721, 721, 905, 905, 930, 930, 1072, 1072, 1194, 1194, 1307, 1307, 1310, 1310, 1397, 1397], "q = (0, 0, 1/2)": [25, 25, 27, 27, 54, 54, 57, 57, 62, 62, 102, 102, 153, 153, 159, 159, 180, 180, 220, 220, 221, 221, 241, 241, 269, 269, 297, 297, 309, 309, 322, 322, 399, 399, 541, 541, 560, 560, 630, 630, 654, 654, 678, 678, 696, 696, 729, 729, 928, 928, 1075, 1075, 1199, 1199, 1309, 1309, 1337, 1337, 1489, 1489], "q = (1/2, 1/2, 0)": [35, 35, 40, 40, 44, 44, 50, 50, 77, 77, 114, 114, 142, 142, 166, 166, 187, 187, 207, 207, 225, 225, 284, 284, 285, 285, 314, 314, 333, 333, 344, 344, 359, 359, 522, 522, 554, 554, 629, 629, 673, 673, 700, 700, 719, 719, 908, 908, 917, 917, 1082, 1082, 1214, 1214, 1306, 1306, 1315, 1315, 1384, 1384], "q = (1/2, 0, 0)": [37, 37, 45, 45, 50, 50, 60, 60, 100, 100, 119, 119, 168, 168, 171, 171, 190, 190, 213, 213, 228, 228, 256, 256, 262, 262, 280, 280, 308, 308, 328, 328, 356, 356, 531, 531, 566, 566, 653, 653, 654, 654, 678, 678, 698, 698, 724, 724, 915, 915, 1083, 1083, 1241, 1241, 1313, 1313, 1341, 1341, 1441, 1441], "q = (1/2, 0, 1/2)": [40, 40, 44, 44, 67, 67, 68, 68, 79, 79, 104, 104, 170, 170, 178, 178, 189, 189, 202, 202, 243, 243, 252, 252, 257, 257, 278, 278, 311, 311, 336, 336, 357, 357, 515, 515, 569, 569, 653, 653, 654, 654, 678, 678, 697, 697, 724, 724, 915, 915, 1084, 1084, 1230, 1230, 1323, 1323, 1341, 1341, 1437, 1437]}, "dispersion_cm-1": {"(ζ, 0, 0)": {"ζ = 0": [-28, 0, 0, 0, 29, 44, 50, 55, 57, 88, 102, 109, 116, 157, 166, 168, 188, 190, 200, 201, 228, 240, 245, 248, 272, 281, 291, 306, 307, 315, 332, 342, 372, 375, 519, 550, 555, 566, 636, 650, 654, 660, 673, 679, 693, 698, 727, 728, 921, 929, 1069, 1086, 1200, 1266, 1306, 1323, 1330, 1349, 1396, 1509], "ζ = 1/4*": [20, 31, 40, 43, 46, 55, 60, 69, 78, 99, 103, 113, 128, 153, 164, 181, 185, 186, 205, 212, 226, 236, 241, 253, 269, 272, 297, 301, 308, 311, 322, 339, 355, 372, 518, 547, 563, 563, 646, 650, 654, 658, 675, 679, 695, 697, 725, 727, 918, 922, 1075, 1086, 1215, 1259, 1307, 1320, 1333, 1348, 1407, 1486], "ζ = 1/2": [37, 37, 45, 45, 50, 50, 60, 60, 100, 100, 119, 119, 168, 168, 171, 171, 190, 190, 213, 213, 228, 228, 256, 256, 262, 262, 280, 280, 308, 308, 328, 328, 356, 356, 531, 531, 566, 566, 653, 653, 654, 654, 678, 678, 698, 698, 724, 724, 915, 915, 1083, 1083, 1241, 1241, 1313, 1313, 1341, 1341, 1441, 1441]}, "(0, ζ, 0)": {"ζ = 0": [-28, 0, 0, 0, 29, 44, 46, 50, 55, 65, 102, 109, 116, 157, 166, 169, 188, 189, 200, 200, 229, 240, 245, 272, 274, 281, 289, 291, 307, 315, 316, 332, 343, 372, 519, 534, 550, 567, 622, 636, 654, 654, 679, 690, 693, 722, 727, 832, 921, 929, 1069, 1080, 1199, 1200, 1306, 1312, 1323, 1332, 1349, 1521], "ζ = 1/4*": [-24, 23, 28, 31, 44, 48, 51, 55, 60, 82, 99, 99, 136, 146, 149, 150, 163, 186, 196, 220, 240, 244, 263, 282, 284, 285, 299, 302, 321, 324, 331, 334, 343, 367, 517, 534, 548, 551, 622, 634, 663, 663, 691, 698, 720, 723, 821, 878, 915, 930, 1068, 1078, 1195, 1198, 1302, 1313, 1314, 1327, 1344, 1474], "ζ = 1/2": [-34, -28, -28, 26, 27, 40, 44, 52, 64, 76, 77, 78, 99, 108, 134, 154, 182, 189, 221, 222, 239, 253, 272, 286, 291, 302, 308, 325, 333, 335, 336, 349, 352, 373, 514, 532, 549, 549, 623, 634, 671, 671, 700, 703, 718, 723, 904, 905, 911, 955, 1067, 1076, 1193, 1196, 1301, 1306, 1313, 1324, 1339, 1437]}, "(0, 0, ζ)": {"ζ = 0": [-28, 0, 0, 0, 29, 45, 46, 50, 57, 71, 102, 109, 116, 157, 166, 168, 188, 189, 200, 200, 228, 240, 245, 248, 272, 281, 281, 291, 315, 316, 316, 342, 372, 408, 534, 550, 558, 566, 622, 636, 654, 654, 673, 684, 693, 698, 728, 729, 926, 929, 1069, 1080, 1199, 1200, 1306, 1312, 1330, 1347, 1469, 1509], "ζ = 1/4*": [15, 19, 25, 26, 35, 49, 51, 52, 58, 68, 98, 107, 132, 158, 162, 165, 184, 184, 206, 208, 227, 236, 240, 246, 270, 276, 286, 296, 311, 314, 318, 331, 385, 406, 536, 547, 559, 564, 624, 635, 654, 654, 674, 682, 694, 697, 729, 730, 927, 929, 1071, 1078, 1199, 1200, 1307, 1311, 1332, 1344, 1475, 1503], "ζ = 1/2": [25, 25, 27, 27, 54, 54, 57, 57, 62, 62, 102, 102, 153, 153, 159, 159, 180, 180, 220, 220, 221, 221, 241, 241, 269, 269, 297, 297, 309, 309, 322, 322, 399, 399, 541, 541, 560, 560, 630, 630, 654, 654, 678, 678, 696, 696, 729, 729, 928, 928, 1075, 1075, 1199, 1199, 1309, 1309, 1337, 1337, 1489, 1489]}}, "density_of_states": {"bin_width_cm-1": 100, "percent_of_modes": [17, 14, 14, 12, 0, 7, 10, 5, 1, 4, 3, 1, 3, 8, 2, 0], "percent_imaginary": 0.4}, "mean_frequency_cm-1": null, "zero_point_energy_meV_per_atom": null, "vibrational_entropy_J_per_K_mol_atoms": null, "isochoric_heat_capacity_J_per_K_mol_atoms": null}, "ground_state": {"method": "r²SCAN", "program": "our DFT code", "energy_above_hull_meV_per_atom": 55, "magnetic_order": "none"}, "notes_on_the_results": {"notes": ["For the interpolation, each force constant, apart from the dipoles' part, which is summed by Ewald's method, is shared among its pair's periodic images, with weights that fall as the seventh power of their distance, and the shares are then adjusted to meet Born and Huang's conditions of rotational invariance and zero stress. That leaves the modes at the superlattice's own wavevectors as they were calculated.", "There are imaginary modes at 4 of the 8 wavevectors that were calculated. The lowest calculated mode is 36i cm⁻¹ at q = (1/2, 1/2, 1/2). It has 77% of its kinetic energy on O and 12% on B. O moves furthest. So the crystal would distort at 0 K, unless zero-point motion prevents it. Heat can make such a structure stable, which harmonic phonons can't show.", "The sums over the modes don't count as values, since they need every mode to be real. With every imaginary mode, which is 0.4% of all, taken as a real one of the same size, the sums over the zone give a mean frequency of 501 cm⁻¹, a zero-point energy of 93.1 meV per atom, and at 298 K an entropy of 21.2 and a heat capacity of 16.2 J/(K·mol of atoms). The lowest gap in the spectrum runs from 408 to 510 cm⁻¹.", "The dispersion's lines are in the reciprocal axes of the conventional cell, and run from Γ up to the wave that doubles the primitive cell. A point with * is interpolated, which is least sure for the lowest branches, and can make a real mode imaginary, or an imaginary one real. At ζ = 0 the longitudinal modes have their shift for that direction. On a superlattice under 10 Å across, a low mode with * can be off by half or more, as one was in our test of HfVGe."]}, "run_times": {"this_property": ["Our DFT code, r²SCAN single point (20 atoms, 64 k-points): 21 s on 4 vCPUs (AMD EPYC).", "Our DFT code, r²SCAN single point, 145 runs: from 8 s (20 atoms, 64 k-points) to 28 s (40 atoms, 32 k-points) on 16 vCPUs, summing to 41 min.", "Our DFT code, r²SCAN DFPT permittivity and Born charges with their ground state (20 atoms, 60 k-points, further k-points of its own for the field's response): 27 s on 16 vCPUs (AMD EPYC).", "phonopy, phonon spectrum and thermal properties from given force constants (20 atoms): 4 s on 4 vCPUs (AMD EPYC).", "phonopy, phonon spectrum and thermal properties from given force constants (20 atoms): 33 s on 1 vCPU (Intel Xeon).", "phonopy, phonon density of states from given force constants (20 atoms): 6 s on 1 vCPU (Intel Xeon).", "phonopy, phonon dispersion from given force constants (20 atoms): 1 s on 1 vCPU (Intel Xeon).", "Together these used 11 vCPU-hours."]}}